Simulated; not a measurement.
{"formula": "Nd2Pt2O7", "space_group": "Fd-3m", "property": "orbital make-up of the electronic states", "method": {"name": "r²SCAN, with Löwdin's projections of the states", "program": "our DFT code", "known_error": "In our tests on 61 crystals, our DFT code and VASP agreed within 0.05 eV on a centre and 1 point on a share nine times in ten, but another choice of orbitals often changes a share by 10 to 60% of itself, and typically moves a centre by 0.1 eV, or by 0.3 for an early metal's d and 0.7 for a metal's p."}, "notes": ["Our DFT code projects the states on free atoms' orbitals, made orthogonal by Löwdin's method, and our own script averages over energy, so counts and shares are approximate.", "A shell's centre is the mean energy of the middle 80% of its filled states, over all its element's atoms, and its marks are the means around their 10% and 90% points. Its count includes its share of the bonds, so a formally empty shell has one too.", "What a shell has below the lowest energy that is counted, as in the 2s bands of N, O and F, is left out, so its count can be short.", "Energies are from the valence-band top, and states are counted down to −12 eV. A shell may have gaps between its marks, so its centre is a mean and needn't be a level. Weight in a distant band can pull a mark far out, and the centre too.", "The shares of the highest filled and the lowest empty state are means over any states that are degenerate with them. Those within 0.3 eV can differ, since a flatter band nearby can outweigh that state.", "The rest of the states lies in shells that aren't named, such as most elements' outer s, or in no orbital, as between the atoms. Most metals' empty p shells aren't projected on, so their neighbours' counts and shares take in part of that weight.", "The d shell of Nd is wide enough to take in part of the neighbours' states, so its weight in the filled states can be too high.", "These states are calculated without spin–orbit coupling, which would split Pt 5d.", "The remaining notes are on the crystal's structure and ground state.", "Nd is calculated as trivalent, with its 4f electrons held in the core, so their moment and levels are left out. Its PAW file is pslibrary's, regenerated with an added f projector that was set by agreement with VASP.", "In our tests on compounds of Rh, Ir, Pd, Pt or Au with oxygen or a halogen, the gap in r²SCAN was typically 30 to 50% narrower than HSE06's, which may itself be too wide.", "The ground state's values with spin–orbit coupling are our DFT code's without it, plus the changes that VASP finds in r²SCAN, since our DFT code can't add it with our PAW files that hold 4f electrons in the core."], "values": {"filled_shells": {"Nd 5d": {"electrons_per_atom": 1.2, "centre_eV": -3.76, "lower_mark_eV": -5.9, "upper_mark_eV": -1.5}, "Pt 5d": {"electrons_per_atom": 7.7, "centre_eV": -3.61, "lower_mark_eV": -6.7, "upper_mark_eV": -0.6}, "O 2p": {"electrons_per_atom": 4.9, "centre_eV": -3.48, "lower_mark_eV": -6.4, "upper_mark_eV": -1.1}}, "shares_within_0.3_eV_of_the_valence_band_top_percent": {"O 2p": 49, "Pt 5d": 46, "Nd 5d": 2, "the rest": 3}, "shares_within_0.3_eV_of_the_conduction_band_bottom_percent": {"Pt 5d": 53, "O 2p": 25, "Nd 5d": 11, "the rest": 11}, "shares_of_the_highest_filled_state_percent": {"O 2p": 53, "Pt 5d": 43, "Nd 5d": 1, "the rest": 2}, "shares_of_the_lowest_empty_state_percent": {"Pt 5d": 54, "O 2p": 20, "Nd 5d": 14, "the rest": 12}}, "structure": {"origin_choice": 2, "cell": {"a": 10.428}, "sites": [["Nd", "16c", 0, 0, 0], ["Pt", "16d", 0.5, 0.5, 0.5], ["O", "8a", 0.125, 0.125, 0.125], ["O", "48f", 0.4161, 0.125, 0.125]], "relaxed_in": "r²SCAN", "starting_structure": "a measured one from the Crystallography Open Database"}, "ground_state": {"method": "r²SCAN", "program": "our DFT code", "energy_above_hull_meV_per_atom": 0, "magnetic_order_without_4f_moments": "none"}, "run_times": {"this_property": ["Our DFT code, r²SCAN single point with density of states (22 atoms, 4×4×4 k-mesh, 9×9×9 k-mesh for the density of states): 15 s on 16 vCPUs (AMD EPYC)."]}}